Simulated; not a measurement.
{"formula": "YScN2", "space_group": "P4/mmm", "property": "band gap", "method": {"name": "HSE06, without phonons or spin–orbit coupling, but for the values that name the coupling", "program": "dft", "known_error": "In our tests on 27 semiconductors to which it gave under 1 eV, HSE06 missed the measured gap by 0.2 eV on average."}, "caution": "The crystal's structure or ground state is in some doubt; see the notes after the results.", "values": {"band_gap_eV": 0.99, "gap_type": "direct", "valence_top_at": "Γ", "conduction_bottom_at": "Γ", "least_direct_gap_eV": 0.99, "band_gap_with_spin_orbit_eV": 0.96}, "structure": {"cell": {"a": 3.34, "c": 4.71}, "sites": [["Y", "1a", 0, 0, 0], ["Sc", "1d", 0.5, 0.5, 0.5], ["N", "1b", 0, 0, 0.5], ["N", "1c", 0.5, 0.5, 0]], "relaxed_in": "r²SCAN", "starting_structure": "a calculated one from the Open Quantum Materials Database"}, "ground_state": {"method": "r²SCAN", "program": "dft", "energy_above_hull_meV_per_atom": 97, "band_gap_eV": 0.43, "magnetic_order": "none"}, "notes_on_the_results": {"notes": ["The conduction bands are as low at M, to within 0.01 eV.", "The gap with spin–orbit coupling is HSE06's, less the 0.03 eV that the coupling takes from the gap in r²SCAN on this structure.", "The remaining notes are on the crystal's structure and ground state.", "Another structure of this formula, one from the Materials Project in space group R-3m, lies 39 meV per atom below the crystal."]}, "run_times": {"this_property": ["HSE06 single point (4 atoms, 256 k-points): 7 s on 16 vCPUs (AMD EPYC).", "r²SCAN+SOC single point with band energies (4 atoms, 256 k-points, with a search for the band edges over many further k-points): 9 s on 4 vCPUs (AMD EPYC).", "Together these used 2.5 vCPU-minutes.", "Of these, the runs added for a study of the band edges with spin–orbit coupling (methods run: r²SCAN+SOC) used 36 vCPU-seconds.", "A calculation may also rest on runs that weren't added for it."]}}